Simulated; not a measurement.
{"material": "amorphous Sb₁₈Ga₈Te₇₄", "family": "selector and phase-change alloys", "design": {"base": "Te", "second": "Sb", "second_percent": 18, "third": "Ga", "third_percent": 8, "fourth": null, "fourth_percent": 0}, "nominal_atomic_percent": {"Ga": 8.0, "Sb": 18.0, "Te": 74.0}, "method": "One cell of this glass, which learned potentials quenched from the melt and DFT then relaxed. One cell's values scatter about the glass's. The melts were cooled under a load, which was chosen to bring six trial glasses near their measured densities. So fast a quench leaves more disorder than a real glass has, and the composition may really crystallise or unmix. VASP then calculated the cells in r²SCAN+rVV10 at one k-point, without spin. A cell counts as relaxed if no force is over 0.15 eV/Å. A learned potential proposes how the ions follow a strain or a field, and directions in which it slides are pinned. That can leave one cell's modulus a fifth too high. The moduli are Voigt's averages, an upper bound. Neighbours are counted within 0.4 Å of the sum of their covalent radii but not across four-membered rings, and their means are over the atoms. The mean bond length averages each kind of bond's median. The formation energy is from the elements' crystals and molecules, whose runs had their own cutoff and k-meshes, with no correction. The electrons' responses are plain r²SCAN's. The spectrum is of independent electrons on a finer mesh, with the empty bands raised by HSE06's shift. Tauc's line is fitted where α is 100,000 to 400,000 per cm. The index is at 1550 nm, from that spectrum alone. The index leaves out the defects' absorption, below the Tauc gap or under 0.25 eV in r²SCAN. A nearly gapless cell's index can be a fifth from the others'.", "check_against_measurements": {"summary": "Against measurements on chalcogenide films and glasses, this method's mean error, and its root-mean-square error in a change, were: density 3% low and 4% (32 cases, and 1 with no value); Young's modulus 14% low and 20% (32 cases); index 7% high and 11% (18 cases); dielectric constant κ 4% high and 24% (8 cases, and 2 with no value); Tauc gap 22% low and 29% (27 cases). Over amorphous materials of all sorts, they were 1% high and 2% for 50 bond lengths, and 1% high and 13% for 53 coordination numbers. Between like materials the Tauc gap did no better than predicting no change. There were too few cases to judge dielectric constant κ. No formation energy or thermal conductivity was compared.", "properties": {"density": {"bar": "met", "least_change_taken_as_resolved": "10%"}, "Young's modulus": {"bar": "missed, with an error in a change of 20%, against a bar of 13% and 44% for predicting no change", "least_change_taken_as_resolved": "22%"}, "refractive index": {"bar": "missed, with an error in a change of 11%, against a bar of 3.5% and 22% for predicting no change", "least_change_taken_as_resolved": "13%"}, "mean bond length": {"bar": "missed, with an error in a change of 2.7% among films, against a bar of 2% and 22% for predicting no change", "least_change_taken_as_resolved": "4%"}, "mean coordination number": {"bar": "missed, with an error in a change of 13% (15% among films), against a bar of 10% and 69% for predicting no change", "least_change_taken_as_resolved": "17%"}}, "failed": {"Tauc gap, between like materials": "an error in a change of 29%, against a bar of 9% and 24% for predicting no change"}}, "atoms_in_the_cell": {"Ga": 8, "Sb": 18, "Te": 74}, "density_g_per_cm3": 5.787, "youngs_modulus_gpa": 20.925, "mean_coordination": 2.74, "mean_bond_length_angstrom": 2.861, "formation_energy_ev_per_atom": -0.023, "refractive_index": 4.689, "bulk_modulus_gpa": 19.224, "shear_modulus_gpa": 7.935, "hse06_gap_between_levels_at_gamma_ev": 0.268, "failures": ["It gave no response to a field. Its gap in r²SCAN is under 0.25 eV, which is too narrow for a finite field."], "structure_from_the_learned_potential": {"cubic_cell_side_angstrom": 15.037, "positions_angstrom": {"Ga": [[10.205, 7.831, 9.808], [7.863, 7.738, 3.15], [0.447, 13.842, 2.862], [11.45, 12.032, 3.48], [11.348, 9.045, 5.959], [3.115, 9.424, 7.444], [1.048, 8.245, 0.655], [14.822, 11.314, 8.584]], "Sb": [[3.895, 0.217, 2.437], [8.851, 12.355, 12.233], [4.681, 12.277, 5.036], [0.628, 1.705, 5.398], [0.338, 2.246, 10.167], [0.097, 10.326, 4.635], [9.371, 5.735, 6.531], [4.464, 2.867, 6.579], [3.579, 5.451, 0.179], [0.009, 4.583, 2.228], [7.827, 13.156, 2.555], [2.745, 10.617, 13.134], [7.876, 1.731, 8.96], [13.42, 9.774, 12.63], [10.427, 0.106, 14.634], [0.012, 4.897, 13.12], [8.297, 14.791, 5.705], [12.978, 13.487, 11.925]], "Te": [[7.541, 3.396, 12.768], [4.539, 12.809, 13.03], [7.76, 9.954, 1.755], [4.456, 4.334, 12.683], [1.878, 13.566, 5.061], [7.72, 11.915, 5.272], [0.851, 5.161, 7.578], [4.028, 9.541, 4.959], [0.609, 8.299, 10.777], [13.152, 2.675, 12.182], [14.113, 12.507, 6.231], [1.5, 3.308, 0.159], [11.198, 7.352, 12.191], [11.288, 11.692, 6.179], [7.872, 13.959, 14.484], [9.167, 8.753, 13.662], [12.608, 11.197, 10.024], [5.234, 8.1, 0.276], [4.308, 1.257, 10.227], [14.151, 4.153, 5.715], [10.547, 14.41, 3.075], [14.34, 0.756, 13.891], [10.521, 9.928, 2.243], [7.135, 13.151, 10.043], [13.874, 0.74, 3.485], [2.414, 1.292, 8.026], [1.842, 7.308, 13.373], [1.685, 6.798, 2.722], [11.08, 5.554, 4.046], [6.519, 10.753, 13.038], [12.264, 2.639, 1.198], [5.416, 3.68, 9.27], [2.821, 10.125, 0.932], [9.317, 6.056, 1.772], [4.927, 12.487, 2.172], [8.16, 6.128, 9.498], [13.974, 14.893, 9.149], [11.96, 7.416, 7.918], [9.748, 3.838, 10.516], [5.607, 6.49, 3.621], [13.527, 8.608, 0.468], [11.927, 1.198, 7.723], [13.219, 8.306, 4.298], [13.013, 5.806, 0.48], [7.56, 6.593, 14.41], [9.166, 10.196, 9.556], [6.762, 8.917, 8.812], [7.026, 0.851, 11.707], [11.729, 11.767, 13.974], [0.224, 11.817, 13.569], [2.653, 2.874, 3.827], [9.718, 2.835, 14.856], [2.11, 4.623, 11.1], [1.8, 14.234, 0.711], [1.636, 0.745, 12.198], [1.726, 12.321, 10.02], [13.856, 6.202, 10.647], [5.574, 3.875, 1.59], [7.025, 4.566, 5.187], [5.962, 0.146, 7.278], [4.009, 7.252, 8.697], [10.522, 0.007, 11.732], [9.231, 2.579, 6.388], [13.921, 11.747, 2.406], [3.172, 5.567, 6.134], [3.858, 11.739, 8.382], [0.479, 8.981, 7.617], [4.981, 1.5, 0.161], [8.738, 8.419, 5.613], [11.004, 2.799, 3.843], [5.154, 8.64, 11.07], [7.032, 0.768, 3.297], [12.028, 3.787, 8.69], [9.401, 14.186, 8.743]]}}, "structure_relaxed_by_dft": {"cubic_cell_side_angstrom": 15.18, "positions_angstrom": {"Ga": [[10.381, 7.905, 9.842], [7.909, 7.781, 3.157], [0.396, 14.068, 2.935], [11.569, 12.14, 3.517], [11.507, 9.088, 5.987], [3.126, 9.447, 7.378], [1.143, 8.284, 0.629], [14.971, 11.369, 8.566]], "Sb": [[3.934, 0.271, 2.469], [9.151, 12.521, 12.213], [4.52, 12.478, 5.371], [0.358, 1.917, 5.606], [0.345, 2.202, 10.231], [0.128, 10.464, 4.639], [9.474, 5.9, 6.616], [4.692, 2.999, 6.662], [3.696, 5.448, 0.182], [0.181, 4.577, 2.372], [7.777, 13.22, 2.7], [2.72, 10.652, 13.094], [8.11, 1.807, 9.05], [13.587, 9.894, 12.674], [10.49, 15.034, 14.955], [15.156, 4.908, 13.324], [8.345, 15.129, 5.674], [13.07, 13.591, 12.077]], "Te": [[7.507, 3.522, 12.619], [4.568, 12.782, 12.891], [7.822, 10.069, 1.818], [4.435, 4.335, 12.791], [1.767, 13.862, 5.187], [7.61, 12.331, 5.463], [0.599, 5.12, 7.728], [4.187, 9.711, 4.985], [0.505, 8.365, 11.067], [13.171, 2.657, 11.996], [14.236, 12.656, 6.239], [1.486, 3.281, 0.188], [11.355, 7.48, 12.258], [11.485, 11.73, 6.235], [7.96, 13.787, 14.581], [9.314, 8.866, 13.757], [12.771, 11.216, 10.05], [5.351, 8.014, 0.142], [4.421, 1.482, 10.29], [14.021, 4.352, 5.749], [10.554, 14.488, 3.083], [14.345, 0.582, 13.875], [10.602, 10.057, 2.21], [7.304, 13.355, 10.069], [13.981, 0.875, 3.528], [2.523, 1.366, 8.131], [1.902, 7.154, 13.549], [1.751, 6.883, 2.74], [11.146, 5.688, 4.125], [6.567, 10.694, 12.92], [12.118, 2.783, 1.206], [5.651, 3.821, 9.277], [2.933, 10.172, 0.73], [9.384, 6.124, 1.758], [4.814, 12.737, 2.453], [8.318, 6.17, 9.645], [14.09, 14.88, 9.349], [12.084, 7.378, 7.896], [9.767, 3.915, 10.843], [5.68, 6.478, 3.781], [13.757, 8.723, 0.383], [12.129, 1.183, 7.978], [13.302, 8.525, 4.167], [13.206, 5.978, 0.428], [7.758, 6.645, 14.51], [9.227, 10.212, 9.501], [6.81, 8.942, 8.868], [7.145, 0.83, 11.766], [11.764, 11.866, 14.118], [0.279, 11.976, 13.577], [2.361, 3.214, 4.06], [9.622, 2.565, 0.014], [2.053, 4.477, 11.191], [1.829, 14.385, 0.825], [1.5, 0.663, 12.409], [1.717, 12.504, 9.925], [13.961, 6.213, 10.819], [5.694, 3.785, 1.548], [7.128, 4.562, 5.279], [6.108, 0.348, 7.421], [3.903, 7.212, 8.554], [10.583, 15.112, 11.951], [9.652, 2.759, 6.751], [14.019, 11.973, 2.4], [3.025, 5.616, 6.32], [3.973, 11.638, 8.605], [0.505, 9.121, 7.448], [5.063, 1.465, 0.137], [8.893, 8.565, 5.54], [11.055, 2.918, 3.88], [5.565, 8.621, 11.408], [7.124, 0.833, 3.248], [12.525, 3.728, 9.242], [9.609, 14.437, 8.785]]}}, "run_times": ["melt and quench on a learned NEP in LAMMPS, and an anneal on PET-MAD-S 1.6, 6 runs (100 atoms): 791 to 1,345 s each on 4 vCPUs (AMD EPYC).", "r²SCAN+rVV10 relaxation in VASP, 6 runs (100 atoms): 1,135 to 2,345 s each on 16 vCPUs (AMD EPYC, Intel Xeon).", "r²SCAN response to a field in VASP, with no result, 2 runs: 117 to 163 s each on 16 vCPUs (AMD EPYC).", "r²SCAN+rVV10 elastic constants in VASP, 6 runs (100 atoms): 860 to 2,281 s each on 16 vCPUs (AMD EPYC, Intel Xeon).", "HSE06 levels in VASP, 4 runs (100 atoms): 221 to 325 s each on 16 vCPUs (AMD EPYC, Intel Xeon).", "r²SCAN optical spectrum in VASP, 4 runs (100 atoms): 373 to 662 s each on 16 vCPUs (AMD EPYC, Intel Xeon).", "r²SCAN response to a field in VASP, 2 runs (100 atoms): 7,244 to 9,372 s each on 16 vCPUs (AMD EPYC).", "r²SCAN+rVV10 force constants in VASP (100 atoms): 733 s on 16 vCPUs (AMD EPYC)."]}